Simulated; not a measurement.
{"formula": "Sc3RuPd2", "space_group": "P4/mmm", "property": "electric field gradients and quadrupole couplings", "method": {"name": "r²SCAN", "program": "our DFT code", "known_error": "In our tests on 74 crystals, 83 quadrupole couplings of various elements lay typically 10% from the measured ones, and within 25% four times in five, though small ones can be far off."}, "notes": ["The gradients are for atoms at rest. Vzz is the tensor's principal value of largest size. A coupling is the size of eQVzz/h, for the isotope's tabulated quadrupole moment Q (Stone, IAEA, INDC(NDS)-0833, 2021). A site's number counts its element's sites in the structure's order.", "The gradient at Pd is what is left of large parts that cancel. In our repeats of gradients over 0.3 × 10²¹ V/m² that passed our other checks, our DFT code's and VASP's sizes differed by over a quarter at 3 of 36 sites of Pd and 12 of 55 of Pt."], "caution": "Some of these results are doubtful; see the notes after them.", "structure": {"cell": {"a": 3.262, "c": 9.744}, "sites": [["Sc", "1a", 0, 0, 0], ["Sc", "2g", 0, 0, 0.3434], ["Ru", "1d", 0.5, 0.5, 0.5], ["Pd", "2h", 0.5, 0.5, 0.1659]], "relaxed_in": "r²SCAN", "starting_structure": "a calculated one from the Alexandria database"}, "values": {"sites": {"Sc1": {"Vzz_1e21_V_per_m2": 0.78, "asymmetry": 0.0, "Vzz_axis": "along c", "isotope": "45Sc", "quadrupole_coupling_size_MHz": 4.14, "highest_NQR_line_MHz": 0.888}, "Sc2": {"Vzz_1e21_V_per_m2": 0.54, "asymmetry": 0.0, "Vzz_axis": "along c (towards a neighbouring Sc)", "isotope": "45Sc", "quadrupole_coupling_size_MHz": 2.88, "highest_NQR_line_MHz": 0.617}, "Ru": {"Vzz_1e21_V_per_m2": 5.75, "asymmetry": 0.0, "isotope": "101Ru", "quadrupole_coupling_size_MHz": 64.0, "highest_NQR_line_MHz": 19.2}, "Pd": {"Vzz_1e21_V_per_m2": -3.0, "asymmetry": 0.0, "isotope": "105Pd", "quadrupole_coupling_size_MHz": 47.8, "highest_NQR_line_MHz": 14.3}}}, "ground_state": {"method": "r²SCAN", "program": "our DFT code", "energy_above_hull_meV_per_atom": 7, "magnetic_order": "none"}, "notes_on_the_results": {"notes": ["At Sc1, a coarser mesh of k-points changes the gradient by 5%.", "At Ru and Pd, a coarser mesh of k-points may change the gradient by up to a quarter, or by 0.04 × 10²¹ V/m² where it is small."]}, "run_times": {"this_property": ["Our DFT code, r²SCAN single point with electric field gradients (6 atoms, 3,888 k-points): 12 s on 16 vCPUs (AMD EPYC).", "Our DFT code, r²SCAN single point with electric field gradients (6 atoms, 1,800 k-points): 16 s on 4 vCPUs (AMD EPYC).", "Together these used 4.3 vCPU-minutes."]}}